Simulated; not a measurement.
{"formula": "Ti2Bi", "space_group": "I4/mmm", "property": "plasma frequency and Fermi velocity", "method": {"name": "r²SCAN", "program": "The DFT code and BoltzTraP2 26.3.1", "known_error": "In our tests on 28 metals, its plasma frequencies missed the measured ones by 13% in the median and were mostly too high, most of all in the magnets Fe and FeSn, at 1.7 and 2.6 times the measured."}, "notes": ["BoltzTraP2 interpolated the bands from 330 irreducible k-points. The sums over the Fermi surface are at 300 K, without spin–orbit coupling. The plasma frequency is Drude's, unscreened. All electrons are taken to have one mean free path λ, which isn't calculated. Correlations that make electrons heavier are left out.", "These are the figures of the magnetic order that is given, and can change much with that order.", "The remaining notes are on the crystal's structure and ground state.", "A crystal with this formula and space group has been made, but this one began from another, predicted structure, and needn't have the same arrangement of atoms."], "caution": "The crystal's structure or ground state is in some doubt; see the notes after the results.", "structure": {"cell": {"a": 3.591, "c": 9.011}, "sites": [["Ti", "4e", 0, 0, 0.3307], ["Bi", "2a", 0, 0, 0]], "relaxed_in": "r²SCAN", "starting_structure": "a calculated one from the Open Quantum Materials Database"}, "values": {"plasma_frequency_eV": 2.74, "rms_fermi_velocity_1e5_m_per_s": 3.03, "resistivity_times_mean_free_path_1e-16_ohm_m2": 23.6, "lowest_plasma_frequency_eV": 2.48, "highest_plasma_frequency_eV": 3.19, "resistivity_times_mean_free_path_along_best_axis_1e-16_ohm_m2": 18.0, "resistivity_times_mean_free_path_along_worst_axis_1e-16_ohm_m2": 27.9, "spin_polarisation_of_current_percent": 62}, "ground_state": {"method": "r²SCAN", "program": "dft", "energy_above_hull_meV_per_atom": 61, "magnetic_order": "ferromagnetic"}, "notes_on_the_results": {"notes": ["The plasma frequency is 2.48 eV in the ab plane and 3.19 along c, with a root mean square of 2.74.", "The resistivity times λ is 27.9 × 10⁻¹⁶ Ω m² in the ab plane and 18.0 along c, with a harmonic mean of 23.6.", "The mean plasma frequency is 2.47 eV for the majority spin and 1.19 eV for the minority spin, which add in squares. In these sums the two spins have 0.32 and 0.28 states per eV and atom, with root-mean-square velocities of 3.73 and 1.94 × 10⁵ m/s. With one relaxation time, the current's spin polarisation is 62%, in favour of the majority spin.", "The remaining notes are on the crystal's structure and ground state.", "The crystal lies 61 meV per atom above another structure of this formula, one from the Materials Project in space group I4/mmm too but with its atoms arranged differently.", "DFT often gives a metal weak moments that the real one lacks, so this one's may not be real."]}, "run_times": {"this_property": ["r²SCAN single point with band energies (3 atoms, 4,000 k-points, bands at 153 k-points, spin-polarised): 27 s on 4 vCPUs (AMD EPYC).", "r²SCAN single point with band energies, 2 runs (3 atoms, 4,000 k-points, spin-polarised): 12 s (bands at 330 k-points) and 12 s (bands at 320 k-points) on 16 vCPUs (AMD EPYC).", "BoltzTraP2, band interpolation and Boltzmann transport, 2 runs (3 atoms, 10 bands): 8 s (153 irreducible k-points) and 9 s (330 irreducible k-points) on 4 vCPUs (AMD EPYC).", "Together these used 9.3 vCPU-minutes."]}}